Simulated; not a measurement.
{"formula": "RbLi2AcBr6", "space_group": "R-3", "property": "relaxed structure and formation energy", "method": {"name": "r²SCAN+rVV10", "program": "dft", "known_error": "On compounds with a large volume per atom in our tests, it missed measured formation enthalpies by 0.06 eV per atom and volumes by 1.7% on average."}, "notes": ["A learned potential took the relaxation's first steps, and DFT finished it. No distortion of lower symmetry was looked for, except any that an order of spins or orbitals brings, so the crystal may be unstable against one.", "The values with spin–orbit coupling rest on a further run, with no atom moved. All the others leave it out.", "The hull is built from a list of measured and predicted phases of these elements, in the same method. Most of those were relaxed by a learned potential and then loosely by DFT, which in a few left the potential's cell as it was.", "The formation energy is relative to bcc Rb, bcc Li, fcc Ac and solid Br₂.", "Our list of phases has no other structure of this formula, so none was compared.", "Actinium has no stable isotope, so this crystal is radioactive.", "The gap of a halide in r²SCAN+rVV10 is typically 25 to 35% too narrow, by our tests.", "With spin–orbit coupling a gap in r²SCAN+rVV10 is usually too narrow, so it needn't be nearer the real one than the gap without."], "values": {"formation_energy_eV_per_atom": -1.972, "energy_above_hull_meV_per_atom": 92, "cohesive_energy_eV_per_atom": 3.65, "band_gap_eV": 5.21, "gap_is_direct": true, "least_direct_gap_eV": 5.21, "density_g_per_cm3": 3.69, "volume_Å3_per_atom": 36.27, "magnetic_order": "none", "formation_energy_with_spin_orbit_eV_per_atom": -1.968, "band_gap_with_spin_orbit_eV": 5.03, "least_direct_gap_with_spin_orbit_eV": 5.03, "dimensions_of_bonding": 3, "is_polar": false, "nearest_neighbours_Å": {"Li–Br": 2.73, "Ac–Br": 3.03, "Rb–Br": 3.4}, "neighbours": {"Rb": "6 Br at 3.40 Å", "Li": "6 Br (3 at 2.73 and 3 at 2.86 Å) [LiBr₆ octahedron, angles 84 to 94°]", "Ac": "6 Br at 3.03 Å [AcBr₆ octahedron, angles 85 to 95°]", "Br": "2 Li at 2.73 and 2.86 Å, 1 Ac at 3.03 Å and 1 Rb at 3.40 Å"}, "lowest_mixture_of_other_formulas": [{"formula": "LiBr", "space_group": "Fm-3m", "share_of_atoms": 0.4, "formation_energy_eV_per_atom": -1.736, "structure_is_from": "the Materials Project"}, {"formula": "Rb2AcBr5", "space_group": "Pnma", "share_of_atoms": 0.4, "formation_energy_eV_per_atom": -2.226, "structure_is_by_analogy": true}, {"formula": "AcBr3", "space_group": "P6_3/m", "share_of_atoms": 0.2, "formation_energy_eV_per_atom": -2.394, "structure_is_from": "the Materials Project"}], "energy_above_that_mixture_meV_per_atom": 92}, "structure": {"cell": {"a": 7.162, "c": 24.498}, "sites": [["Rb", "3a", 0, 0, 0], ["Li", "6c", 0, 0, 0.1706], ["Ac", "3b", 0, 0, 0.5], ["Br", "18f", 0.0024, 0.361, 0.4352]], "relaxed_in": "r²SCAN+rVV10", "before_relaxation": {"source": "a calculated one from the Alexandria database", "space_group": "R-3", "cell": {"a": 7.265, "c": 25.165}, "sites": [["Rb", "3a", 0, 0, 0], ["Li", "6c", 0, 0, 0.1721], ["Ac", "3b", 0, 0, 0.5], ["Br", "18f", 0.0001, 0.3563, 0.4366]]}}, "notes_on_the_results": {"notes": ["Through its 6 Br, Li shares edges with 3 Li and 3 Ac. Through its 6 Br, Ac shares edges with 6 Li. That count leaves out Rb.", "No moments survive from a start with parallel spins.", "The band gap is direct, at Γ."]}, "run_times": {"relaxation_and_ground_state": ["The learned potential PET-MAD, first guess at the structure, which DFT may not use (10 atoms): 13 s on 4 vCPUs (AMD EPYC).", "r²SCAN+rVV10 single point, 2 runs (10 atoms, 25 k-points): 27 s and 97 s (spin-polarised) on 4 vCPUs (Intel Xeon).", "r²SCAN+rVV10 relaxation (10 atoms, 25 k-points, 9 steps): 3.9 min on 4 vCPUs (Intel Xeon).", "r²SCAN+rVV10 relaxation (10 atoms, 128 k-points, 2 steps): 23 s on 16 vCPUs (Intel Xeon).", "r²SCAN+rVV10 single point with band energies (10 atoms, 25 k-points, bands at 50 k-points): 9 s on 16 vCPUs (AMD EPYC).", "r²SCAN+rVV10 single point with band energies (10 atoms, 25 k-points, bands at 3 k-points): 31 s on 4 vCPUs (Intel Xeon).", "r²SCAN+rVV10+SOC single point with band energies, 2 runs (10 atoms, 25 k-points): 34 s (bands at 8 k-points) and 1.7 min (with a search for the band edges over many further k-points) on 16 vCPUs (Intel Xeon).", "Together these used 71 vCPU-minutes."]}}